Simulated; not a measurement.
{"formula": "LaAg", "space_group": "Pm-3m", "property": "relaxed structure and ground state", "method": {"name": "r²SCAN", "program": "ABINIT 10.8.3", "in_general": "The crystal is relaxed with density functional theory in ABINIT, a plane-wave PAW code, using r²SCAN, a meta-GGA functional, with spin. DFT starts from a learned potential's guess (PET-MAD or PET-OMat) where that lies near the starting structure, and from the starting structure too where the guess goes far. A few collinear magnetic orders are tried wherever a moment survives, and the relaxation keeps the starting symmetry unless such an order lowers it. All this is at 0 K, for perfectly ordered crystals, without zero-point energy, spin–orbit coupling, a Hubbard U or long-range dispersion forces. ABINIT's PAW files are the JTH set, which was made with PBE."}, "structure": {"cell": {"a": 3.819}, "sites": [["La", "1a", 0, 0, 0], ["Ag", "1b", 0.5, 0.5, 0.5]], "relaxed_in": "r²SCAN", "starting_structure": "a calculated one from the Materials Project", "before_relaxation": {"space_group": "Pm-3m", "cell": {"a": 3.811}, "sites": [["La", "1a", 0, 0, 0], ["Ag", "1b", 0.5, 0.5, 0.5]]}}, "values": {"volume_Å3_per_atom": 27.85, "density_g_per_cm3": 7.36, "formation_energy_eV_per_atom": -0.258, "band_gap_eV": 0.0, "magnetic_order": "none"}, "notes_on_the_results": {"notes": ["Relaxed LaAg: space group Pm-3m, 2 atoms in the primitive cell, 27.85 Å³ per atom, 7.36 g/cm³", "Neighbours: La has 8 Ag at 3.31 Å and 6 La at 3.82 Å. Ag has 8 La at 3.31 Å [cube]. The shortest Ag–Ag distance is 3.82 Å.", "Formation energy: −0.258 eV per atom, from double hcp La (space group P6_3/mmc) and fcc Ag (space group Fm-3m).", "Magnetism: no moments. No lower state came from starting with parallel spins.", "Band gap (r²SCAN): none, so it is a metal. The density of states at the Fermi level, averaged over about 0.1 eV, is 0.75 per eV per atom."]}, "run_times": {"this_calculation": ["The learned potential PET-MAD, first guess at the structure, which DFT may not use (2 atoms): 10 s on 4 vCPUs (AMD EPYC).", "ABINIT, r²SCAN single point, 3 runs (2 atoms, light settings): from 49 s (686 k-points) to 97 s (686 k-points, spin-polarised) on 16 vCPUs (AMD EPYC), summing to 4.0 min.", "The learned potential PET-OMat, finite-difference Hessian to precondition DFT's relaxation, 2 runs (2 atoms): 10 to 12 s each on 4 vCPUs (AMD EPYC).", "ABINIT, r²SCAN relaxation, 2 runs (2 atoms): 95 s (864 k-points, 2 steps) and 3.3 min (2,048 k-points, 3 steps) on 16 vCPUs (AMD EPYC).", "ABINIT, r²SCAN single point with band energies (2 atoms, 864 k-points, bands at 85 k-points): 52 s on 16 vCPUs (AMD EPYC).", "Together these used 2.6 vCPU-hours."]}}